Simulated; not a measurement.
{"formula": "BaSrZn2O2Se2", "space_group": "P3m1", "property": "refractive index and optical absorption", "method": {"name": "r²SCAN by independent particles, moved to HSE06's gap, without excitons, local fields, phonons or spin–orbit coupling", "program": "dft", "known_error": "In our tests on 54 crystals with direct gaps over 1.2 eV, it missed the refractive index measured below the gap by 3% on average, while Abbe numbers were about a quarter too high, and absorption near the edge was often only half the measured."}, "notes": ["The onsets share the error of HSE06's gap. In our tests on 150 semiconductors to which it gave 1 to 4 eV, HSE06 missed the measured gap by 0.3 eV on average, and was up to about 1 eV too narrow in ionic ones.", "The remaining notes are on the crystal's structure and ground state.", "The gap in r²SCAN is typically 20 to 30% too narrow, by our tests."], "caution": "Some of these results are doubtful; see the notes after them.", "values": {"refractive_index_at_long_wavelengths": 2.18, "electronic_permittivity": 4.75, "refractive_index_at_589_nm": 2.28, "refractive_index_at_589_nm_by_polarisation": {"across c": 2.36, "along c": 2.12}, "birefringence_at_long_wavelengths": 0.182, "birefringence_at_589_nm": 0.235, "abbe_number": 15, "onset_of_direct_absorption_at_1_per_μm_eV": 3.16, "onset_above_band_gap_eV": 0.02, "onset_of_direct_absorption_at_10_per_μm_eV": 3.68, "direct_absorption_at_589_nm_per_μm": 0, "efficiency_of_an_ideal_solar_cell_0.5_μm_thick_by_direct_absorption_percent": 3.0}, "structure": {"cell": {"a": 4.091, "c": 12.048}, "sites": [["Ba", "1a", 0, 0, 0], ["Sr", "1b", "1/3", "2/3", 0.4996], ["Zn", "1c", "2/3", "1/3", 0.2891], ["Zn", "1c", "2/3", "1/3", 0.7716], ["O", "1c", "2/3", "1/3", 0.4456], ["O", "1c", "2/3", "1/3", 0.9285], ["Se", "1a", 0, 0, 0.6974], ["Se", "1b", "1/3", "2/3", 0.2145]], "relaxed_in": "r²SCAN", "starting_structure": "a calculated one from the Open Quantum Materials Database"}, "ground_state": {"method": "r²SCAN", "program": "dft", "energy_above_hull_meV_per_atom": 24, "magnetic_order": "none"}, "notes_on_the_results": {"notes": ["Every transition is moved up by 0.55 eV, which makes the least direct gap 3.14 eV, as in HSE06. That is also its band gap.", "The transition across r²SCAN's least direct gap, at Γ, is allowed: its Kane energy 2|p|²/m is 8.65 eV, as a mean over polarisations (13 across c and 0.00 along c). That is summed over the 2 transitions within about 0.03 eV of the lowest.", "Some polarisation reaches 1 per μm at 3.15 eV, and at 3.36 eV all of them do, a spread of 0.21 eV. By axis, it is first reached at 3.15 eV across c and 3.36 eV along c.", "Up to 10 eV, the mean ε₂, smoothed, has peaks of 6.6 at 5.2 eV and 7.8 at 7.2 eV.", "Sunlight (AM1.5G) offers 1.2 mA/cm² above the band gap of 3.14 eV, of which a film 500 nm thick on a mirror, with no reflection at its front, absorbs 1.2. With only the radiative loss of a perfect absorber with that gap, a film's efficiency would be 3.0%.", "Spin–orbit coupling, which is left out, narrows the least direct gap by 0.13 eV, and may move the onsets by as much."]}, "run_times": {"this_property": ["HSE06 single point (8 atoms, 72 k-points): 11 s on 16 vCPUs (AMD EPYC).", "r²SCAN single point with independent-particle optics, 2 runs (8 atoms, 144 k-points): 17 s (1 k-point for the optics, 26 empty bands) and 3.1 min (44 empty bands) on 4 vCPUs (AMD EPYC).", "Together these used 17 vCPU-minutes."]}}